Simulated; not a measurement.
{"formula": "LaIr2P2", "space_group": "I4/mmm", "property": "optical response and colour of a metal", "method": {"name": "r²SCAN", "program": "dft", "known_error": "In our tests on 21 metals, its reflectance near 633 nm missed the measured one by 4 percentage points in the median, but by 19 to 28 in copper, TiN and AuAl₂, and in an earlier test by 38 in VN."}, "notes": ["The spectrum is that of independent particles, without local fields or spin–orbit coupling. The free electrons' damping isn't calculated, but taken as 0.1 eV. The transitions between bands are smeared by 0.1 eV, and their lifetimes, which would smooth peaks and dips, are left out.", "A reflectance is a flat surface's at normal incidence, and the colour is that of its mirror reflection in daylight. They and ε are means over polarisations. The film is free-standing and has that mean ε, and the sunlight is AM1.5G. The sphere is far smaller than the wavelength, and a value for a range is a mean over photon energy. The dip is the lowest clear local minimum from 390 to 750 nm, and its place is only rough.", "r²SCAN misplaces the f levels of La, so the transitions from or to them are unreliable.", "The lowest plasmon is taken as the first energy at which ε₁ rises through zero with an ε₂ under 2, or under 5 if that zero is sharp. The strongest peak of energy loss can lie far higher. Over 8 eV ε₁ often grazes zero, so the plasmon can be many eV wide, and another zero could have counted. Its energy hasn't been tested against measurement."], "caution": "The crystal's structure or ground state is in some doubt; see the notes after the results.", "values": {"unscreened_plasma_energy_of_free_electrons_eV": 5.69, "least_unscreened_plasma_energy_over_polarisations_eV": 4.65, "polarisation_of_plasmon_and_onset": "across c", "lowest_plasmon_eV": 16.92, "interband_onset_eV": null, "reflectance_percent": {"450 nm": 38, "550 nm": 46, "633 nm": 51, "650 nm": 52}, "permittivity_at_633_nm": {"ε1": -2.1, "ε2": 14}, "dip_in_reflectance": {"wavelength_nm": 420, "reflectance_percent": 35}, "interband_ε2": {"0.5 eV": 26, "0.75 eV": 26, "1 eV": 21, "1.25 eV": 21, "1.5 eV": 16, "2 eV": 13, "3 eV": 9.4, "5 eV": 9.7}, "plasmonic_quality_−ε1/ε2_at_633_nm": 0.15, "colour_CIELAB": {"L*": 74, "a*": 0, "b*": 9, "C*": 9}, "sunlight_absorbed_by_an_opaque_piece_percent": 43, "daylight_through_a_10_nm_film_percent": 35, "width_of_hyperbolic_range_eV": 0.0, "absorption_of_a_small_sphere_in_water_um2_per_um3": {"400 to 700 nm": 20, "700 to 1350 nm": 7.0}, "mean_interband_ε2_from_800_to_2500_nm": 22}, "structure": {"cell": {"a": 4.375, "c": 9.238}, "sites": [["La", "2a", 0, 0, 0], ["Ir", "4e", 0, 0, 0.3517], ["P", "4d", 0, 0.5, 0.25]], "relaxed_in": "r²SCAN", "starting_structure": "a calculated one from the Alexandria database"}, "ground_state": {"method": "r²SCAN", "program": "dft", "energy_above_hull_meV_per_atom": 71, "magnetic_order": "none"}, "notes_on_the_results": {"notes": ["The free electrons' plasma energy is 5.69 eV (6.1 across c and 4.7 along c). The plasmon is given for light polarised across c, where the crystal conducts best. That polarisation's ε₁ first rises through zero at 2.05 eV, but with an ε₂ of 12 that is too damped to count as a plasmon. The lowest zero that is sharp, or has little loss, is the plasmon at 16.92 eV.", "Up to 8 eV, the mean ε₂ of the transitions between bands has a local peak of 12 at 3.6 eV. For light polarised across c, the ε₂ of the transitions between bands is already over 1 at 0.3 eV, the lowest energy that is looked at, so no onset is given. A clear window, in which it stays under 1 just above the plasmon, is looked for only where the plasmon lies under 5 eV.", "At 633 nm, depending on the polarisation, it reflects 48% across c and 56% along c, a contrast of 8 points.", "Between 0.5 and 5 eV, a small sphere of it in water absorbs with its most prominent peak at 2.60 eV, where its cross-section for each volume is 24 μm² per μm³ and ε is −0.62 + 7.0i for the polarisation that absorbs most. By 5 eV that cross-section has risen further, to 43. The sphere's plasmon needs ε₁ near −3.5 and a small ε₂.", "From 2.05 eV to 2.65 eV, ε₁ is negative for one polarisation and positive for another, and that is the widest of several such stretches. But to count as hyperbolic it has to be larger in size than ε₂ in both, and no such range is 0.05 eV wide. Within that stretch it comes nearest at 2.32 eV, where ε is 2.3 + 13i across c and −3.1 + 9.3i along c.", "The remaining notes are on the crystal's structure and ground state.", "The crystal lies 71 meV per atom above another structure of this formula, one from our own calculations in space group C2."]}, "run_times": {"this_property": ["r²SCAN single point with independent-particle optics (5 atoms, 800 k-points, 400-point k-mesh for the optics, 78 bands, k·p interpolation between the k-points): 44 s on 4 vCPUs (Intel Xeon)."]}}